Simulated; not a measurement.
{"formula": "Hf4CoRu3", "space_group": "Pmmm", "property": "electric field gradients and quadrupole couplings", "method": {"name": "r²SCAN", "program": "dft", "known_error": "In our tests on 74 crystals, none a known magnet or with a U, 83 quadrupole couplings lay typically 10% from the measured ones, but small ones can be far off, and in four salts with nearly degenerate d orbitals Fe's Mössbauer splittings were mostly 1.6 to 3 times too large."}, "notes": ["Spin–orbit coupling is left out, which can move the gradients at and beside Hf. In our tests it moved some heavy elements' by next to nothing, and Bi's in Bi₂Se₃ by over half.", "The gradients are those of the magnetic state, whose order, uneven filling of the orbitals or slight distortion can give a site a gradient or an asymmetry that the structure's symmetry forbids.", "The remaining notes are on the crystal's structure and ground state.", "r²SCAN puts the magnetic metals Cr, Fe and Co too low in energy beside many of their compounds, so one that has been made can seem unstable, most of all where that element is among its competing phases.", "r²SCAN can give a metal moments that are too large, or that the real one lacks, and can choose the wrong order."], "caution": "Some of these results are doubtful; see the notes after them.", "structure": {"cell": {"a": 3.208, "b": 4.553, "c": 9.118}, "sites": [["Hf", "1a", 0, 0, 0], ["Hf", "1c", 0, 0, 0.5], ["Hf", "2r", 0, 0.5, 0.247], ["Co", "1f", 0.5, 0.5, 0], ["Ru", "1h", 0.5, 0.5, 0.5], ["Ru", "2s", 0.5, 0, 0.2494]], "relaxed_in": "r²SCAN", "starting_structure": "a calculated one from the Alexandria database"}, "values": {"sites": null}, "ground_state": {"method": "r²SCAN", "program": "dft", "energy_above_hull_meV_per_atom": 22, "magnetic_order": "ferromagnetic"}, "notes_on_the_results": {"notes": ["The gradients are for atoms at rest. Vzz is the tensor's principal value of largest size, in 10²¹ V/m², and η its asymmetry. C_Q is the size of eQVzz/h, for ⁵⁹Co, which has spin 7/2 and Q = +420 mb (Stone, IAEA, INDC(NDS)-0833, 2021). A site's number counts its element's sites in the structure's order. None is given as a value, since a gradient at Co didn't settle.", "The gradient at Co didn't settle, since its Vzz of about +0.06 changes by 0.04 on a coarser mesh of k-points.", "Vzz at other sites: Hf1 +8.92 (with η = 0.93, so of unsure sign), Hf2 +0.32, Hf3 −4.05 (with η = 0.99, so of unsure sign), Ru1 +0.88, Ru2 +0.32. Vzz at Hf2 and Ru2 is unsure, since it changes much with the k-points.", "At another element's site that isn't called unsure, a coarser mesh of k-points may change the gradient by up to a quarter, or by 0.04 × 10²¹ V/m² where it is small."]}, "run_times": {"this_property": ["r²SCAN single point with electric field gradients, 2 runs (8 atoms, spin-polarised): 71 s (1,400 k-points) and 2.5 min (2,808 k-points) on 16 vCPUs (AMD EPYC)."]}}